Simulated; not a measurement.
{"formula": "SiC", "space_group": "R3m", "property": "orbital make-up of the electronic states", "method": {"name": "r²SCAN, with Löwdin's projections of the states", "program": "our DFT code", "known_error": "In our tests on 61 crystals, our DFT code and VASP agreed within 0.05 eV on a centre and 1 point on a share nine times in ten, but another choice of orbitals often changes a share by 10 to 60% of itself, and typically moves a centre by 0.1 eV, or by 0.3 for an early metal's d and 0.7 for a metal's p."}, "notes": ["Our DFT code projects the states on free atoms' orbitals, made orthogonal by Löwdin's method, and our own script averages over energy, so counts and shares are approximate.", "A shell's centre is the mean energy of the middle 80% of its filled states, over all its element's atoms, and its marks are the means around their 10% and 90% points. Its count includes its share of the bonds, so a formally empty shell has one too.", "Energies are from the valence-band top, and states are counted down to −17 eV. A shell may have gaps between its marks, so its centre is a mean and needn't be a level. Weight in a distant band can pull a mark far out, and the centre too.", "The shares of the highest filled and the lowest empty state are means over any states that are degenerate with them. Those within 0.3 eV can differ, since a flatter band nearby can outweigh that state.", "The remaining notes are on the crystal's structure and ground state.", "The gap in r²SCAN is typically 20 to 30% too narrow, by our tests."], "caution": "Some of these results are doubtful; see the notes after them.", "values": {"filled_shells": {"Si 3p": {"electrons_per_atom": 2.0, "centre_eV": null, "lower_mark_eV": null, "upper_mark_eV": -1.7}, "C 2p": {"electrons_per_atom": 3.8, "centre_eV": -3.66, "lower_mark_eV": -7.7, "upper_mark_eV": -1.1}}, "shares_within_0.3_eV_of_the_valence_band_top_percent": {"C 2p": 88, "Si 3p": 8, "the rest": 4}, "shares_within_0.3_eV_of_the_conduction_band_bottom_percent": {"Si 3p": 50, "C 2p": 6, "the rest": 44}, "shares_of_the_highest_filled_state_percent": {"C 2p": 91, "Si 3p": 4, "the rest": 4}, "shares_of_the_lowest_empty_state_percent": {"Si 3p": 50, "C 2p": 6, "the rest": 44}}, "structure": {"cell": {"a": 3.079, "c": 52.864}, "sites": [["Si", "3a", 0, 0, 0], ["Si", "3a", 0, 0, 0.0953], ["Si", "3a", 0, 0, 0.2381], ["Si", "3a", 0, 0, 0.381], ["Si", "3a", 0, 0, 0.5238], ["Si", "3a", 0, 0, 0.6191], ["Si", "3a", 0, 0, 0.8095], ["C", "3a", 0, 0, 0.0357], ["C", "3a", 0, 0, 0.131], ["C", "3a", 0, 0, 0.2739], ["C", "3a", 0, 0, 0.4168], ["C", "3a", 0, 0, 0.5595], ["C", "3a", 0, 0, 0.6548], ["C", "3a", 0, 0, 0.8453]], "relaxed_in": "r²SCAN", "starting_structure": "a calculated one from the Materials Project"}, "ground_state": {"method": "r²SCAN", "program": "our DFT code", "energy_above_hull_meV_per_atom": 0, "magnetic_order": "none"}, "notes_on_the_results": {"notes": ["Part of Si 3p lies far down, among the s bands, which pull its lower mark down to −13.2 eV, and can pull its centre too, which comes out at −6.18 eV, so neither is given as a value.", "The rest of the states lies in shells that aren't named, such as most elements' outer s, or in no orbital, as between the atoms. At the conduction-band bottom it is so large that the named shells are a poor description.", "The remaining notes are on the crystal's structure and ground state.", "Another structure of this formula is level with the crystal within the error of its estimate. The estimate rests on a stored DFT result in VASP's r²SCAN, shifted by a fit to the scale of our DFT code's r²SCAN. Only the shift depends on a structure that a learned potential relaxed."]}, "run_times": {"this_property": ["Our DFT code, r²SCAN single point with density of states (14 atoms, 10×10×10 k-mesh, 21×21×21 k-mesh for the density of states): 77 s on 16 vCPUs (Intel Xeon)."]}}